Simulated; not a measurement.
{"formula": "KH4C2PO6", "space_group": "P2_1", "property": "large polarons", "method": {"name": "r²SCAN, by Fröhlich's model and Feynman's solution of it, from the band masses, the Born charges and the vibrations at Γ", "program": "dft", "known_error": "In our tests on six simple semiconductors and halides, the electrons' coupling lay within 20% of the value that follows from measurements in five (listed by Devreese, arXiv:cond-mat/0004497) and was half of it in CuCl (whose measured phonon we took from memory), and holes, edges of d or f bands and compounds of Pb, Bi or Po weren't tested."}, "notes": ["Masses are in electron masses, at the polar phonons' energy from each band edge, and α is the Fröhlich coupling. The model leaves out short-range forces, which can trap a carrier whatever its α.", "Here k is in the reciprocal vectors of the cell that is given.", "The remaining notes are on the crystal's structure and ground state.", "The gap in r²SCAN is typically 20 to 30% too narrow, by our tests."], "caution": "Some of these results are doubtful; see the notes after them.", "values": {"electron_frohlich_coupling": 10.5, "electron_polaron_binding_meV": null, "electron_polaron_mass_m_e": null, "hole_frohlich_coupling": 12.5, "hole_polaron_binding_meV": null, "hole_polaron_mass_m_e": null, "mean_longitudinal_polar_phonon_meV": 61}, "structure": {"cell": {"a": 7.89, "b": 4.591, "c": 8.589, "beta": 100.09}, "sites": [["K", "2a", 0.2136, 0, 0.0305], ["H", "2a", 0.0492, 0.3714, 0.7137], ["H", "2a", 0.2142, 0.2611, 0.4991], ["H", "2a", 0.3813, 0.3989, 0.4077], ["H", "2a", 0.4781, 0.1029, 0.792], ["C", "2a", 0.1343, 0.5863, 0.33], ["C", "2a", 0.2691, 0.4602, 0.4583], ["P", "2a", 0.3692, 0.5536, 0.7617], ["O", "2a", 0.0579, 0.8196, 0.3699], ["O", "2a", 0.1012, 0.4705, 0.199], ["O", "2a", 0.2129, 0.4367, 0.8205], ["O", "2a", 0.318, 0.6643, 0.583], ["O", "2a", 0.4549, 0.8095, 0.8524], ["O", "2a", 0.4941, 0.8078, 0.2454]], "relaxed_in": "r²SCAN", "starting_structure": "a measured one from the Crystallography Open Database"}, "ground_state": {"method": "r²SCAN", "program": "dft", "energy_above_hull_meV_per_atom": 101, "magnetic_order": "none"}, "notes_on_the_results": {"notes": ["ε∞ is 2.31 and ε₀ is 4.92, and 1/ε∞ − 1/ε₀, as a mean over directions, is 0.228. The longitudinal polar modes that screen most lie between 17 and 315 meV. One mean stands for them only roughly.", "Electrons, at the zone-boundary point k = (0.5, 0, −0.5): the conductivity mass is 5.4, and α uses ⟨√m⟩² = 7.0. Summed over the polar modes, α is 10.46, and with a mean phonon of 62 meV the length √(ħ/2mω) is 3.0 Å. The polaron is bound by 893 meV, and its mass is 3600. With the band's anisotropy, the coupling is taken to add to the polaron's mass as α = 14.46 would in a round band. By direction and band, the masses run from about 2.0 to 20 or more, so one mass stands for them only roughly. The polaron's binding and mass count as no value, since so strongly coupled a carrier may well trap itself and hop, which a large polaron's model doesn't describe.", "Holes, at Γ: the conductivity mass is 8.7, and α uses ⟨√m⟩² = 10. Summed over the polar modes, α is 12.49, and with a mean phonon of 62 meV the length √(ħ/2mω) is 2.5 Å. The polaron is bound by 1200 meV, and its mass is 6400. With the band's anisotropy, the coupling is taken to add to the polaron's mass as α = 14.73 would in a round band. By direction and band, the masses run from about 4.1 to 25 or more, so one mass stands for them only roughly. The polaron's binding and mass count as no value, since so strongly coupled a carrier may well trap itself and hop, which a large polaron's model doesn't describe."]}, "run_times": {"this_property": ["r²SCAN DFPT Γ-point phonons, permittivity and Born charges with their ground state (28 atoms, 32 k-points, further k-points of its own for the field's response): 52 s on 16 vCPUs (AMD EPYC).", "r²SCAN single point with band energies, 2 runs (28 atoms, 32 k-points, bands at 105 k-points): 19 to 24 s each on 16 vCPUs (AMD EPYC).", "Together these used 25 vCPU-minutes."]}}